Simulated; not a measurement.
{"property": "binding energies and charge levels of a defect pair", "host": "quartz-type GeO₂", "formula": "GeO2", "space_group": "P3_121", "defect": "Hf on a site of Ge next to Y on a site of Ge", "symbol": "Hf_Ge–Y_Ge", "method": "The defects' values and the gaps are calculated by DFT, and not measured. The main ones are the hybrid HSE06's, with PBE0's and r²SCAN's beside them where those were obtained. The program is the DFT code, a plane-wave PAW code, at 420 eV, with one mean-value k-point in each supercell. In every functional the cell is held at r²SCAN's lattice, and the host's sites and the distances between them are r²SCAN's. At each charge r²SCAN relaxed many starts in the small cell (sites, bonds made or broken, spins and random moves), and the best of those in the main cell. HSE06 then relaxed the best few at the charges that might be stable, with further starts where a carrier might settle on one atom. PBE0, whose gap is wider, relaxed HSE06's lowest states again. Charged cells have Kumagai and Oba's correction (Phys. Rev. B 89, 195205), by our own code, with the static permittivity. Band edges are the perfect crystal's in the same functional, a hybrid's from a coarse mesh plus r²SCAN's change to a fine one, and they aren't shifted to the measured gap. As a check of the size, r²SCAN's lowest structures were relaxed again in the large cell. There is no spin–orbit coupling, dispersion term or vibrational energy. Each run's spin is collinear and fixed. Open shells with no net spin were tried only on dangling bonds in a covalent crystal, or where some moments had turned over by themselves. Holes on separate anions were mostly tried only with parallel spins, so their net spin is undecided.", "known_error": "Against 60 measured levels of pairs, most of them in Si and none a deep one in an oxide, this method's HSE06 missed by 0.09 eV on average and by at most 0.42, so close levels or spins may be in the wrong order, and 14 of the 60 came out metastable or at or beyond a band's edge. Against 18 measured binding energies HSE06 missed by 0.21 eV on average and by at most 0.74, nearly always binding too strongly. Other functionals' values weren't checked against measurements. Levels in wide-gap oxides and nitrides are probably less sure, since they move with the share of exact exchange. The large cell moved about 95% of r²SCAN's levels and bindings by 0.09 eV or less, though it tends to move a layered host's further. Searching 61 defects again, with three times the random moves, found a lower state in HSE06 for 5 of them, by 0.2 to 0.5 eV, and at 7 of 183 stable charges.", "definitions": "The two parts are nearest neighbours of their kinds of site, and an interstitial lies beside its partner or on an atom beside it. A binding energy is the separate parts' energy less the pair's, so it's positive where they attract. At a fixed charge the parts share it in the cheapest way that their counted states allow, which may leave a hole (h⁺) or an electron (e⁻) to the crystal. At a given Fermi level each has its own stable charge, and electrons come and go at that level. A neutral defect is the lowest of its neutral state and its charged ones with their carriers given to the crystal, at the band's edge or self-trapped. Each charge has the lowest sites, shape and spin that were found for it, so a level may join states on unlike sites. Levels are thermodynamic. Stable charges, structures and unlabelled values are HSE06's. A level at or just beyond an edge is of a localised state, and may lie inside the real gap, above all where HSE06's is too narrow. Another functional's values are for the same charges, from its own valence band, and may lie outside its own gap. They're left out where no such state was obtained in it, or its lowest isn't counted. A state isn't counted if a carrier has over 30% of its weight spread on the far half of the atoms, so shallow, hydrogen-like levels are missing, and such a donor or acceptor shows as charged across the gap. Nor is one in which the host breaks down at an extreme charge, by joining its anions with more holes than the parts bring or by further atoms leaving their sites, though most that have a milder charge's shape do count, as do most pairs with v_O at +2. Such states weren't searched in full. A state's energy is its cell's less the perfect cell's, with its electrons exchanged at the valence band's top and no reservoir for its atoms. Its nearest atoms are in Å from its middle. An atom's moment is the spin in its share of the cell, which can be a neighbour's dangling bond's. A small v is a vacancy.", "notes_with_values_in_HSE06_unless_they_name_another_method": ["Some of these results are doubtful; see the notes after them."], "band_gap_eV": {"HSE06": 5.47, "PBE0": 6.21, "r2SCAN": 4.22}, "binding_energies": {"at_fixed_charge": [{"reaction": "Hf_Ge(0) + Y_Ge(+2) → Hf_Ge–Y_Ge(+2)", "doubt": "Undecided, since in HSE06 it would move by +1.2 eV with the rearranged states that aren't counted.", "binding_eV": {"HSE06": 0.44, "PBE0": 0.45}}, {"reaction": "Hf_Ge(0) + Y_Ge(+1) → Hf_Ge–Y_Ge(+1)", "binding_eV": {"HSE06": 0.39, "PBE0": 0.39}}, {"reaction": "Hf_Ge(0) + Y_Ge(0) → Hf_Ge–Y_Ge(0)", "binding_eV": {"HSE06": 0.2, "PBE0": 0.2, "r2SCAN": 0.19, "r2SCAN_in_the_large_cell": 0.14}}, {"reaction": "Hf_Ge(0) + Y_Ge(-1) → Hf_Ge–Y_Ge(-1)", "binding_eV": {"HSE06": -0.23, "PBE0": -0.23, "r2SCAN": -0.2, "r2SCAN_in_the_large_cell": -0.21}}], "by_fermi_level_in_HSE06": [{"fermi_level": "the host's own trapped hole's", "reaction": "Hf_Ge(+1) + Y_Ge(+2) + e⁻ → Hf_Ge–Y_Ge(+2)", "binding_eV": {"HSE06": 0.28}}, {"fermi_level": "mid-gap", "reaction": "Hf_Ge(0) + Y_Ge(-1) → Hf_Ge–Y_Ge(-1)", "binding_eV": {"HSE06": -0.23}}, {"fermi_level": "the conduction band's bottom", "reaction": "Hf_Ge(0) + Y_Ge(-1) → Hf_Ge–Y_Ge(-1)", "binding_eV": {"HSE06": -0.23}}], "between_neutral_defects_in_HSE06": {"binding_eV": {"HSE06": 0.2}, "with_their_carriers_in_the_crystal": []}}, "stable_charges_in_HSE06": [2, 1, 0, -1], "charge_transition_levels": [{"transition": "(+2/+1)", "above_valence_band_eV": {"HSE06": 0.59, "PBE0": 0.99}, "below_conduction_band_in_HSE06_eV": 4.88}, {"transition": "(+1/0)", "above_valence_band_eV": {"HSE06": 1.3, "PBE0": 1.7}, "below_conduction_band_in_HSE06_eV": 4.17}, {"transition": "(0/-1)", "above_valence_band_eV": {"HSE06": 2.18, "PBE0": 2.59, "r2SCAN": 1.36, "r2SCAN_in_the_large_cell": 1.33}, "below_conduction_band_in_HSE06_eV": 3.28}], "parts_alone": {"Hf_Ge": {"stable_charges_in_HSE06": [1, 0], "charge_transition_levels": [{"transition": "(+1/0)", "above_valence_band_eV": {"HSE06": 0.19, "PBE0": 0.59}, "below_conduction_band_in_HSE06_eV": 5.27}]}, "Y_Ge": {"stable_charges_in_HSE06": [2, 1, 0, -1], "charge_transition_levels": [{"transition": "(+2/+1)", "above_valence_band_eV": {"HSE06": 0.53, "PBE0": 0.93}, "below_conduction_band_in_HSE06_eV": 4.94}, {"transition": "(+1/0)", "above_valence_band_eV": {"HSE06": 1.12, "PBE0": 1.52}, "below_conduction_band_in_HSE06_eV": 4.35}, {"transition": "(0/-1)", "above_valence_band_eV": {"HSE06": 1.75, "PBE0": 2.15, "r2SCAN": 0.97, "r2SCAN_in_the_large_cell": 0.98}, "below_conduction_band_in_HSE06_eV": 3.72}]}}, "states": [{"method": "HSE06", "charge": 2, "stable_for_fermi_levels_eV": [0.0, 0.59], "net_spin_μB": 3, "structure": "One Y lies between the sites, with 6 O at 2.04 to 2.68 Å. One Hf lies between the sites, with 6 O at 1.93 to 2.82 Å. A 4-fold site of Ge is empty, 3.01 Å from the Y and 1.17 Å from the Hf. A 4-fold site of Ge is empty, 1.17 Å from the Y and 4.28 Å from the Hf. The two empty sites are 3.16 Å apart. Those two atoms are 4.15 Å apart. Its largest moments, in μB, are 0.95 on O, 0.90 on O and 0.87 on O.", "energy_eV": {"HSE06": -10988.593}, "of_which_Kumagai_Oba_correction_eV": 1.378, "nearest_atoms": ["Y 1.10 -0.27 -1.42", "Hf -1.46 1.05 1.55", "O -0.03 0.82 0.09", "O 1.07 -2.15 0.23", "O 0.14 -1.79 -2.39", "O -1.91 -0.82 1.64", "O -2.15 2.19 0.13", "O 0.19 1.18 2.59", "O 3.07 -1.36 -1.53", "O -2.27 2.46 3.13", "O 0.19 1.04 -3.23"], "next_state_found": {"method": "HSE06", "higher_by_eV": {"HSE06": 0.69}, "net_spin_μB": 3, "structure": "One Y lies between the sites, with 6 O at 2.06 to 2.51 Å. One Hf lies 0.75 Å from a 4-fold site of Ge, with 6 O at 1.90 to 2.72 Å. A 4-fold site of Ge is empty, 1.81 Å from the Y and 4.93 Å from the Hf. Those two atoms are 3.38 Å apart. Its largest moments, in μB, are 0.98 on O, 0.90 on O and 0.89 on O."}}, {"method": "HSE06", "charge": 1, "stable_for_fermi_levels_eV": [0.59, 1.3], "net_spin_μB": 2, "structure": "One Y lies 0.97 Å from a 4-fold site of Ge, with 6 O at 2.04 to 2.98 Å. One Hf lies between the sites, with 5 O at 1.93 to 2.27 Å. A 4-fold site of Ge is empty, 2.99 Å from the Y and 1.11 Å from the Hf. Those two atoms are 4.09 Å apart. Its largest moments, in μB, are 0.92 on O and 0.87 on O.", "energy_eV": {"HSE06": -10988.001}, "of_which_Kumagai_Oba_correction_eV": 0.478, "nearest_atoms": ["Y 1.38 -0.85 -1.71", "Hf -1.07 0.66 1.19", "O 0.41 0.49 -0.21", "O -1.53 -1.21 1.25", "O -1.83 1.77 -0.23", "O 0.55 0.80 2.27", "O 3.33 -1.42 -1.95", "O 0.43 -2.35 -2.77", "O -1.96 2.03 2.76", "O 1.23 -2.66 -0.05"], "next_state_found": {"method": "HSE06", "higher_by_eV": {"HSE06": 0.06}, "net_spin_μB": 2, "structure": "One Y lies between the sites, with 6 O at 2.06 to 2.90 Å. One Hf lies between the sites, with 6 O at 1.93 to 2.89 Å. A 4-fold site of Ge is empty, 2.98 Å from the Y and 1.14 Å from the Hf. A 4-fold site of Ge is empty, 1.02 Å from the Y and 4.27 Å from the Hf. The two empty sites are 3.16 Å apart. Those two atoms are 4.09 Å apart. Its largest moments, in μB, are 0.88 on O, 0.85 on O and 0.15 on O."}}, {"method": "HSE06", "charge": 0, "stable_for_fermi_levels_eV": [1.3, 2.18], "net_spin_μB": 1, "structure": "One Y lies 0.41 Å from a 4-fold site of Ge, with 4 O at 2.07 to 2.27 Å. One Hf lies between the sites, with 5 O at 1.93 to 2.28 Å. A 4-fold site of Ge is empty, 2.84 Å from the Y and 1.08 Å from the Hf. Those two atoms are 3.91 Å apart. Its largest moments, in μB, are 0.89 on O.", "energy_eV": {"HSE06": -10986.702}, "of_which_Kumagai_Oba_correction_eV": 0, "nearest_atoms": ["Y 1.25 -1.19 -1.44", "Hf -0.99 0.83 1.04", "O 0.45 0.67 -0.41", "O -1.41 -1.05 1.07", "O -1.77 1.95 -0.34", "O 0.63 0.98 2.12", "O 3.22 -1.15 -2.08", "O 1.18 -2.62 0.06", "O 0.46 -2.26 -3.05", "O -1.92 2.17 2.63"], "next_state_found": {"method": "HSE06", "higher_by_eV": {"HSE06": 0.05}, "net_spin_μB": 1, "structure": "One Y lies between the sites, with 6 O at 2.05 to 2.82 Å. One Hf lies 0.36 Å from a 4-fold site of Ge, with 4 O at 1.91 to 2.04 Å. A 4-fold site of Ge is empty, 1.15 Å from the Y and 2.82 Å from the Hf. Those two atoms are 3.89 Å apart. Its largest moments, in μB, are 0.83 on O and 0.14 on O."}}, {"method": "HSE06", "charge": -1, "stable_for_fermi_levels_eV": [2.18, 5.47], "net_spin_μB": 0, "structure": "One Y lies on a 4-fold site of Ge, with 4 O at 2.09 to 2.10 Å. One Hf lies 0.54 Å from a 4-fold site of Ge, with 5 O at 1.86 to 2.84 Å. Those two atoms are 3.55 Å apart.", "energy_eV": {"HSE06": -10984.517}, "of_which_Kumagai_Oba_correction_eV": 0.031, "nearest_atoms": ["Y 1.00 -1.01 -1.07", "Hf -1.00 1.01 1.07", "O 0.12 0.76 -0.40", "O 0.30 1.24 2.52", "O -1.82 -0.74 1.43", "O -2.09 2.44 0.27", "O 3.00 -0.84 -1.69", "O 0.77 -2.36 0.52", "O 0.06 -2.00 -2.67"], "next_state_found": {"method": "HSE06", "higher_by_eV": {"HSE06": 0.03}, "net_spin_μB": 0, "structure": "One Y lies 0.48 Å from a 4-fold site of Ge, with 5 O at 2.09 to 2.94 Å. One Hf lies on a 4-fold site of Ge, with 4 O at 1.87 to 1.96 Å. Those two atoms are 3.56 Å apart."}}], "search": {"charges_tried": [-3, -2, -1, 0, 1, 2, 3], "r2SCAN_relaxations_in_the_small_cell": 277, "r2SCAN_relaxations_in_the_main_cell": 38, "HSE06_relaxations": 29}, "host_crystal": {"lattice": "relaxed in r²SCAN", "primitive_cell_Å": ["4.9865 0.0000 0.0000", "-2.4932 4.3184 0.0000", "0.0000 0.0000 5.6772"], "atoms_Å": ["Ge 2.2495 0.0000 1.8924", "Ge -1.1247 1.9481 3.7848", "Ge 1.3685 2.3703 0.0000", "O -1.2737 3.0090 2.4028", "O 0.5242 1.7109 4.2952", "O 0.7495 3.9169 0.5104", "O 3.2427 0.4015 3.2744", "O 1.2196 1.3094 1.3820", "O 3.0174 2.6075 5.1668"], "static_permittivity_in_r2SCAN_xx_yy_zz": [5.9, 5.9, 6.0], "supercells": {"small": {"atoms": 72, "nearest_image_Å": 10.3}, "main": {"atoms": 126, "nearest_image_Å": 12.4, "matrix": [[0, 1, -2], [2, -1, 0], [-3, -2, 0]], "k_point": [0.23, 0.353, -0.208]}, "large": {"atoms": 270, "nearest_image_Å": 16}}}, "notes_on_the_results": {"notes_with_values_in_HSE06_unless_they_name_another_method": ["Hf_Ge–Y_Ge(0) was, in r²SCAN, 0.43 eV lower with its parts further apart, which isn't counted.", "Hf_Ge–Y_Ge(-1) was, in r²SCAN, 0.73 eV lower with its parts further apart, which isn't counted.", "Hf_Ge–Y_Ge(+1) has a state in which atoms of the host have joined or left their sites to take the further holes, which isn't counted. It would lie under the less positive charges for a Fermi level below 2.43 eV. The state that is given lies 1.39 eV above it.", "The search of Hf_Ge–Y_Ge(+1) was cut short, or few of its relaxations ended as this defect, so a lower state may be missing.", "Hf_Ge–Y_Ge(+2) has a state in which atoms of the host have joined or left their sites to take the further holes, which isn't counted. It would lie under the less positive charges for a Fermi level below 2.21 eV. The state that is given lies 2.55 eV above it.", "Hf_Ge–Y_Ge(+3) has a state in which atoms of the host have joined or left their sites to take the further holes, which isn't counted. It would lie under the less positive charges for a Fermi level below 1.47 eV.", "Y_Ge(+2) has another spin within 0.1 eV, so its spin is undecided.", "Y_Ge(+1) has another spin within 0.1 eV, so its spin is undecided.", "In r²SCAN, at some Fermi levels, the atoms of Y_Ge are lower as another defect of charge +3, which isn't counted. There: One Ge lies between the sites, with 5 O at 1.79 to 1.95 Å and 1 Ge at 2.71 Å. One O lies between the sites, with 2 O at 1.43 to 1.48 Å and 1 Y at 2.95 Å. One Y lies 0.73 Å from a 2-fold site of O, with 7 O at 2.00 to 2.95 Å. One O lies between the sites, with 1 Ge at 1.72 Å and 1 Y at 2.00 Å. A 4-fold site of Ge is empty, 1.59 Å from the Ge, 4.27 Å from the O and 1.68 Å from the Y. A 2-fold site of O is empty, 5.96 Å from the Ge, 2.49 Å from the O and 2.76 Å from the Y. A 4-fold site of Ge is empty, 4.66 Å from the Ge, 1.46 Å from the O and 1.64 Å from the Y.", "Y_Ge(+1) has a state in which atoms of the host have joined or left their sites to take the further holes, which isn't counted. It would lie under the less positive charges for a Fermi level below 1.98 eV. The state that is given lies 1.09 eV above it.", "Y_Ge(+2) has a state in which atoms of the host have joined or left their sites to take the further holes, which isn't counted. It would lie under the less positive charges for a Fermi level below 1.50 eV. The state that is given lies 1.35 eV above it.", "The search of Y_Ge(+2) was cut short, or few of its relaxations ended as this defect, so a lower state may be missing.", "Y_Ge(+3) has a state in which atoms of the host have joined or left their sites to take the further holes, which isn't counted. It would lie under the less positive charges for a Fermi level below 1.50 eV.", "In HSE06 the host traps a hole by itself, 0.03 eV from the band's edge, so a further one that a defect holds no more than 0.05 eV deeper isn't counted."]}, "run_times": ["search of many r²SCAN relaxations, four at a time, in the small cell, 9 runs (72 atoms): 529 to 3,354 s each on 16 vCPUs (AMD EPYC).", "r²SCAN relaxation, in the main cell, 39 runs: 32 to 391 s each on 8 vCPUs (AMD EPYC, Intel Xeon).", "HSE06 band edges, in the primitive cell (9 atoms): 16 s on 32 vCPUs (AMD EPYC).", "r²SCAN band edges, in the primitive cell, 2 runs (9 atoms): 5 to 15 s each on 32 vCPUs (AMD EPYC).", "HSE06 relaxation, in the main cell, 30 runs: 5 to 26 s each on one H100.", "r²SCAN relaxation, in the large cell, 4 runs: 4 to 16 s each on one H100.", "PBE0 relaxation, in the main cell, 5 runs: 6 to 13 s each on one H100.", "PBE0 band edges, in the primitive cell (9 atoms): 15 s on 32 vCPUs (AMD EPYC)."]}